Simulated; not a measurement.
{"formula": "Ba2ZnMoO6", "space_group": "Fm-3m", "property": "point defect", "of": {"defect": "Co on Zn's site"}, "method": {"name": "HSE06 supercell at one k-point, with the atoms held where r²SCAN left them after a search in PBEsol, and corrected for its size", "program": "VASP 6.6.1, with our DFT code for the band gap and the permittivities, and pydefect 0.10.1 for the correction", "known_error": "Twelve levels of V to Ni in five semiconductors, none an oxide or halide, lay 0.2 eV too near the valence band on average and up to 0.75."}, "notes": ["VASP then ran HSE06 on five of the defect's structures and on the perfect cell, with the atoms held. Those are the states that were stable in r²SCAN or might become so, with any other spin that lay lowest in PBEsol but that neither of the two could hold, and the hybrid hasn't tested any other charge. The valence-band top is the perfect cell's highest level, moved by r²SCAN's step from its k-point to the true top, and the gap of 3.6 eV is HSE06's by our DFT code.", "The remaining notes are on the crystal's structure and ground state.", "The gap in r²SCAN is typically 20 to 30% too narrow, by our tests."], "caution": "Some of these results are doubtful; see the notes after them.", "structure": {"cell": {"a": 8.111}, "sites": [["Ba", "8c", 0.25, 0.25, 0.25], ["Zn", "4a", 0, 0, 0], ["Mo", "4b", 0.5, 0.5, 0.5], ["O", "24e", 0.2626, 0, 0]], "relaxed_in": "r²SCAN", "starting_structure": "a calculated one from the Materials Cloud three-dimensional crystals database, as copied in the data set Massive Atomic Diversity"}, "values": {"stable_charges": null, "transition_levels": null}, "ground_state": {"method": "r²SCAN", "program": "our DFT code", "energy_above_hull_meV_per_atom": 0, "magnetic_order": "none"}, "notes_on_the_results": {"notes": ["Charges from +3 to −1 were calculated, in a supercell of 60 atoms whose images lie 9.9 Å apart. There, at one mean-value k-point, away from Γ, VASP relaxed 25 defect structures with PBEsol, and then, with r²SCAN, the best at each charge that the defect held. A relaxation stops, often at its first step in the second functional, once it is predicted to gain under 4 meV more in the first or 8 meV in the second, and that gain is counted. One that runs out of steps may have up to 50 meV left. The size correction (after Kumagai and Oba) uses a static permittivity of 39.", "Its levels in HSE06 aren't settled, since not every run finished soundly.", "Counting from the valence-band top, the study from r²SCAN's energies, in the same gap, has (+3/+2) at 1.48 eV; (+2/+1) at 1.70 eV; (+1/0) at 2.04 eV; (0/−1) at 3.05 eV.", "These further numbers aren't settled. By HSE06's own states, at +3, +2, +1 and 0, (+3/+2) lies 0.92 eV above the valence-band top, (+2/+1) lies 1.08 eV above the valence-band top and (+1/0) lies 1.65 eV above the valence-band top."]}, "run_times": {"this_property": ["Our DFT code, r²SCAN single point (10 atoms, 4×4×4 k-mesh): 4 s on 4 vCPUs (Intel Xeon 6975P-C).", "Our DFT code, HSE06 single point with band energies (10 atoms, 4×4×4 k-mesh, bands at 2 k-points): 24 s on 16 vCPUs (AMD EPYC).", "Our DFT code, r²SCAN single point with band energies (10 atoms, 5×5×5 k-mesh, bands at 4 k-points): 4 s on 4 vCPUs (AMD EPYC).", "Our DFT code, r²SCAN DFPT Γ-point phonons, permittivity and Born charges with their ground state (10 atoms, 5×5×5 k-mesh, further k-points of its own for the field's response): 19 s on 16 vCPUs (AMD EPYC).", "pydefect, finite-size charge corrections, 32 runs: 2 to 3 s each on 4 vCPUs, summing to 65 s.", "Its runs, timed or not, include those on the perfect crystal, and the semilocal search for the defect's structures."]}}